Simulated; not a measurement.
{"formula": "YIr", "space_group": "Pm-3m", "property": "relaxed structure and ground state", "method": {"name": "MS2", "program": "VASP 6.6.1", "in_general": "The crystal is relaxed with density functional theory in VASP, a plane-wave PAW code, using MS2, a meta-GGA functional, with spin. DFT starts from a learned potential's guess (PET-MAD or PET-OMat) where that lies near the starting structure, and from the starting structure too where the guess goes far. A few collinear magnetic orders are tried wherever a moment survives, and the relaxation keeps the starting symmetry unless such an order lowers it. All this is at 0 K, for perfectly ordered crystals, without zero-point energy, spin–orbit coupling, a Hubbard U or long-range dispersion forces. VASP gives the energies, forces and stresses, and our own optimiser moves the atoms and the cell, with the stress corrected for the finite cutoff. In our tests, runs on one structure settled in states up to 0.17 eV per atom apart, and volumes were up to 8% too small."}, "structure": {"cell": {"a": 3.401}, "sites": [["Y", "1a", 0, 0, 0], ["Ir", "1b", 0.5, 0.5, 0.5]], "relaxed_in": "MS2", "starting_structure": "a measured one from the Crystallography Open Database", "before_relaxation": {"space_group": "Pm-3m", "cell": {"a": 3.4}, "sites": [["Y", "1a", 0, 0, 0], ["Ir", "1b", 0.5, 0.5, 0.5]]}}, "values": {"volume_Å3_per_atom": 19.67, "density_g_per_cm3": 11.87, "formation_energy_eV_per_atom": -0.681, "band_gap_eV": 0.0, "magnetic_order": "none"}, "measured": ["Measured at an unlisted temperature: a = 3.400 Å (Zeitschrift für Metallkunde 80, 192, 1989; COD 1523282). The relaxed volume is 0.1% larger."], "notes_on_the_results": {"notes": ["Relaxed YIr: space group Pm-3m, 2 atoms in the primitive cell, 19.67 Å³ per atom, 11.87 g/cm³", "Neighbours: Y has 8 Ir at 2.95 Å and 6 Y at 3.40 Å. Ir has 8 Y at 2.95 Å and 6 Ir at 3.40 Å.", "Formation energy: −0.681 eV per atom, from hcp Y (space group P6_3/mmc, ferromagnetic in MS2, unlike the real metal) and fcc Ir (space group Fm-3m).", "Magnetism: no moments. No lower state came from starting with parallel or opposed spins. The first, coarse run had moments, which died in the relaxation.", "Band gap (MS2): none, so it is a metal. The density of states at the Fermi level, averaged over about 0.1 eV, is 0.42 per eV per atom."]}, "run_times": {"this_calculation": ["VASP, MS2 single point, 8 runs (light settings): from 24 s (2 atoms, 11×11×11 k-mesh) to 3.9 min (4 atoms, 512 k-points, spin-polarised) on 4 vCPUs, summing to 11 min.", "The learned potential PET-OMat, finite-difference Hessian to precondition DFT's relaxation, 3 runs (2 atoms): 10 to 11 s each on 4 vCPUs (AMD EPYC), summing to 31 s.", "VASP, MS2 relaxation, 3 runs (2 atoms, 3 steps): from 90 s (2,916 k-points) to 2.4 min (1,372 k-points, spin-polarised) on 4 vCPUs (AMD EPYC), summing to 5.7 min.", "VASP, MS2 single point with band energies (2 atoms, 1,024 k-points, bands at 118 k-points): 39 s on 4 vCPUs (AMD EPYC).", "Together these used 72 vCPU-minutes."]}}